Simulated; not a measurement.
{"formula": "Na2SrCdAs2", "space_group": "Pmc2_1", "property": "orbital make-up of the electronic states", "method": {"name": "r²SCAN+rVV10, with Löwdin's projections of the states", "program": "our DFT code", "known_error": "In our tests on 61 crystals, our DFT code and VASP agreed within 0.05 eV on a centre and 1 point on a share nine times in ten, but another choice of orbitals often changes a share by 10 to 60% of itself, and typically moves a centre by 0.1 eV, or by 0.3 for an early metal's d and 0.7 for a metal's p."}, "notes": ["Our DFT code projects the states on free atoms' orbitals, made orthogonal by Löwdin's method, and our own script averages over energy, so counts and shares are approximate.", "A shell's centre is the mean energy of the middle 80% of its filled states, over all its element's atoms, and its marks are the means around their 10% and 90% points. Its count includes its share of the bonds, so a formally empty shell has one too.", "In our tests against measurement (in arXiv:1505.05245 and arXiv:2007.11150), r²SCAN put the d states of Zn and Cd 1.6 to 3.2 eV too high.", "Energies are from the valence-band top, and states are counted down to −17 eV. A shell may have gaps between its marks, so its centre is a mean and needn't be a level. Weight in a distant band can pull a mark far out, and the centre too.", "The shares of the highest filled and the lowest empty state are means over any states that are degenerate with them. Those within 0.3 eV can differ, since a flatter band nearby can outweigh that state.", "The empty d shell of Sr is projected on for the shares, and not for the counts.", "The d shell of Sr is wide enough to take in part of the neighbours' states, so its weight in the filled states can be too high."], "caution": "Some of these results are doubtful; see the notes after them.", "values": {"filled_shells": {"Cd 4d": {"electrons_per_atom": 10.0, "centre_eV": -8.63, "lower_mark_eV": -9.2, "upper_mark_eV": -8.3}, "As 4s": {"electrons_per_atom": 1.8, "centre_eV": -9.9, "lower_mark_eV": -10.4, "upper_mark_eV": -7.1}, "As 4p": {"electrons_per_atom": 4.8, "centre_eV": -1.57, "lower_mark_eV": -3.4, "upper_mark_eV": -0.6}}, "shares_within_0.3_eV_of_the_valence_band_top_percent": {"As 4p": 89, "Sr 4d": 7, "Cd 4d": 2, "the rest": 3}, "shares_within_0.3_eV_of_the_conduction_band_bottom_percent": {"As 4s": 24, "As 4p": 18, "Sr 4d": 9, "the rest": 48}, "shares_of_the_highest_filled_state_percent": {"As 4p": 92, "Sr 4d": 4, "Cd 4d": 2, "the rest": 2}, "shares_of_the_lowest_empty_state_percent": {"As 4s": 29, "As 4p": 9, "Sr 4d": 8, "the rest": 54}}, "structure": {"cell": {"a": 4.495, "b": 8.624, "c": 7.629}, "sites": [["Na", "2a", 0, 0.1665, 0], ["Na", "2b", 0.5, 0.0782, 0.3256], ["Sr", "2a", 0, 0.436, 0.3711], ["Cd", "2b", 0.5, 0.3067, 0.7135], ["As", "2a", 0, 0.1522, 0.6167], ["As", "2b", 0.5, 0.378, 0.0817]], "relaxed_in": "r²SCAN+rVV10", "starting_structure": "a calculated one, made by putting other elements into a structure from the Materials Project or the Crystallography Open Database and relaxing it with the learned potential PET-OMat"}, "ground_state": {"method": "r²SCAN+rVV10", "program": "our DFT code", "energy_above_hull_meV_per_atom": 0, "magnetic_order": "none"}, "notes_on_the_results": {"notes": ["At the conduction-band bottom the band is so light that few k-points lie near it, so the shares within 0.3 eV of it may be off by 10 points.", "The rest of the states lies in shells that aren't named, such as most elements' outer s, or in no orbital, as between the atoms. At the conduction-band bottom it is so large that the named shells are a poor description. Most metals' empty p shells aren't projected on, so their neighbours' counts and shares take in part of that weight.", "The remaining notes are on the crystal's structure and ground state.", "At its size, the gap in r²SCAN+rVV10 is typically 20 to 40% too narrow, by our tests, and can be under half the real one."]}, "run_times": {"this_property": ["Our DFT code, r²SCAN+rVV10 single point with density of states, 2 runs (12 atoms, 112 k-points, 728-point k-mesh for the density of states): 46 to 59 s each on 16 vCPUs (AMD EPYC).", "Of these, the runs added for the analysis of the shells (methods run: r²SCAN+rVV10) used 16 vCPU-minutes.", "Of these, the runs added for the analysis of the band edges (methods run: r²SCAN+rVV10) used 12 vCPU-minutes.", "A calculation may also rest on runs that weren't added for it."]}}